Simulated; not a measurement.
{"material": "amorphous Si₀.₈In₀.₂O₁.₉ on In₂AsP", "family": "amorphous insulators on silicon, germanium and other cubic channels", "design": {"channel": "In2AsP", "host": "Si", "guest": "In", "share": 0.2, "nitrogen": 0}, "what": "one cell of amorphous Si₀.₈In₀.₂O₁.₉", "formula": "In8O76Si32", "method": "Quenched from the melt with the learned potential PET-MAD, which also gave the vibrations, and relaxed with its cell in r²SCAN (our DFT code). The gap with vibrations is from one snapshot, so its difference from the gap at rest is noisy. A gap is at Γ. It passes over one filled level for every 20 anions, and up to as many empty ones that are spread over fewer than ten atoms. The optical permittivity is from r²SCAN in VASP.", "check_against_measurements": {"summary": "This method failed its check, against internal photoemission from one group on 12 channels and photoemission from seven groups on silicon. Between channels, a change in the insulator's conduction edge over the channel's valence edge was 0.68 eV off (root mean square), where 0.5 was allowed and predicting no change gives 0.70. A change of insulator was 0.69 eV off for electrons, against 0.64, and 0.87 for holes, against 0.92. Without silica, both were about twice as far off as predicting no change. Against internal photoemission, the conduction edges of insulators other than silica lay 0.5 eV too low on silicon, on average, and 0.5 eV too high on germanium. Barriers for holes were 0.7 eV too high on average, and Al₂O₃'s and HfO₂'s on silicon 0.9 to 2.3 eV too high. Nine of the alloy channels weren't compared, SiGe among them. The channel's gap, which the barrier for electrons subtracts, is unchecked, as are the density, the permittivity and the bonds.", "properties": {}}, "caveats": ["By our own rule, a cell is partly crystallised if its cations' strongest Bragg peak is over half a perfect crystal's. Glassy ones have 0.15 to 0.4 of it, and some lie between.", "The hybrid's gaps of these glasses can miss those of real films by about 2 eV either way. Silica's is 9.9 eV against a measured 8.9 (Afanas'ev and Stesmans, 2000)."], "quench_ps": 13.8, "partly_crystallised": false, "density_g_cm3": 3.037, "optical_permittivity_zz": 2.44, "gap_ev": {"r2scan": 2.941, "hse06": 4.067, "dielectric_dependent_pbe0": 6.485, "dielectric_dependent_pbe0_with_vibrations": 6.6}, "cations": {"In": {"anions_around": 4.625, "median_bond_angstrom": 2.122}, "Si": {"anions_around": 4.031, "median_bond_angstrom": 1.623}}, "largest_force_left_ev_angstrom": 0.037, "structure_from_learned_potential": {"lattice_angstrom": [[11.858, 0.0, 0.0], [0.0, 11.858, 0.0], [0.0, 0.0, 11.858]], "sites_fractional": [["O", 0.13, 0.8284, 0.8111], ["In", 0.5158, 0.9839, 0.2395], ["O", 0.5089, 0.5956, 0.8056], ["O", 0.6651, 0.3102, 0.8876], ["Si", 0.2147, 0.4398, 0.8153], ["O", 0.1694, 0.9479, 0.992], ["Si", 0.7414, 0.9348, 0.2035], ["O", 0.9362, 0.1298, 0.6806], ["Si", 0.5297, 0.4664, 0.0773], ["O", 0.636, 0.1369, 0.0199], ["O", 0.3138, 0.9622, 0.8063], ["Si", 0.9102, 0.5797, 0.0329], ["O", 0.2992, 0.0336, 0.1378], ["Si", 0.8724, 0.2156, 0.7676], ["O", 0.8534, 0.1508, 0.8813], ["O", 0.7681, 0.2504, 0.6887], ["Si", 0.0465, 0.798, 0.7073], ["Si", 0.5998, 0.1931, 0.902], ["O", 0.5905, 0.2135, 0.5854], ["Si", 0.1319, 0.5131, 0.1317], ["O", 0.1621, 0.9819, 0.4077], ["O", 0.2981, 0.1552, 0.4697], ["O", 0.3224, 0.7291, 0.197], ["O", 0.7757, 0.5704, 0.7731], ["O", 0.4625, 0.5625, 0.1491], ["Si", 0.0426, 0.0482, 0.685], ["O", 0.3366, 0.7356, 0.7661], ["O", 0.9591, 0.4478, 0.3421], ["Si", 0.0463, 0.9513, 0.3395], ["O", 0.1273, 0.0984, 0.592], ["O", 0.6049, 0.4129, 0.6856], ["Si", 0.0933, 0.4496, 0.3615], ["O", 0.1359, 0.5213, 0.4796], ["O", 0.3389, 0.5681, 0.5785], ["O", 0.6084, 0.2859, 0.3516], ["O", 0.332, 0.2528, 0.0714], ["O", 0.7457, 0.4598, 0.3062], ["Si", 0.7876, 0.749, 0.3718], ["Si", 0.3566, 0.6341, 0.1027], ["O", 0.2719, 0.3275, 0.8691], ["O", 0.1188, 0.1469, 0.0936], ["Si", 0.3624, 0.7649, 0.3237], ["Si", 0.0423, 0.2612, 0.0866], ["O", 0.4462, 0.4186, 0.9773], ["In", 0.5018, 0.5394, 0.6407], ["In", 0.7903, 0.9972, 0.4577], ["Si", 0.6662, 0.401, 0.397], ["O", 0.8755, 0.6408, 0.374], ["O", 0.0129, 0.8205, 0.3636], ["O", 0.6684, 0.0026, 0.5961], ["O", 0.1935, 0.4297, 0.6804], ["In", 0.6471, 0.8227, 0.6391], ["O", 0.3033, 0.3633, 0.5028], ["O", 0.9452, 0.7171, 0.7447], ["Si", 0.589, 0.1002, 0.6624], ["In", 0.0966, 0.6983, 0.4364], ["O", 0.3916, 0.3308, 0.3252], ["O", 0.8961, 0.4602, 0.965], ["O", 0.0869, 0.9605, 0.2066], ["O", 0.8079, 0.8306, 0.2665], ["In", 0.8067, 0.1477, 0.0463], ["Si", 0.3781, 0.3021, 0.9518], ["O", 0.9187, 0.2454, 0.1363], ["Si", 0.385, 0.6435, 0.8499], ["Si", 0.1847, 0.9458, 0.8566], ["O", 0.5474, 0.3595, 0.1613], ["O", 0.2994, 0.5391, 0.8403], ["O", 0.8616, 0.6781, 0.9504], ["O", 0.2544, 0.5446, 0.0859], ["O", 0.9416, 0.0275, 0.3845], ["O", 0.2895, 0.9512, 0.5847], ["O", 0.6404, 0.5186, 0.0245], ["O", 0.0024, 0.9186, 0.655], ["Si", 0.5032, 0.2866, 0.2651], ["Si", 0.385, 0.9615, 0.6883], ["O", 0.2486, 0.1937, 0.2747], ["O", 0.4517, 0.6697, 0.364], ["O", 0.5749, 0.6751, 0.5524], ["O", 0.0925, 0.4719, 0.8647], ["O", 0.135, 0.545, 0.2694], ["Si", 0.1617, 0.0184, 0.1089], ["O", 0.7338, 0.3691, 0.5092], ["Si", 0.8609, 0.529, 0.2903], ["In", 0.3082, 0.7513, 0.5996], ["O", 0.4638, 0.1556, 0.2216], ["Si", 0.9867, 0.3897, 0.8888], ["O", 0.0382, 0.2825, 0.9527], ["Si", 0.8263, 0.6895, 0.8126], ["O", 0.1477, 0.3299, 0.3751], ["O", 0.7738, 0.8202, 0.49], ["O", 0.1237, 0.7352, 0.609], ["O", 0.4552, 0.0732, 0.6659], ["Si", 0.2445, 0.4666, 0.5615], ["O", 0.6683, 0.6859, 0.3481], ["O", 0.57, 0.4964, 0.432], ["Si", 0.2786, 0.2725, 0.3914], ["O", 0.624, 0.8961, 0.1446], ["O", 0.7384, 0.7894, 0.7785], ["O", 0.8592, 0.5696, 0.1609], ["O", 0.6247, 0.1087, 0.7928], ["Si", 0.5676, 0.6344, 0.4195], ["O", 0.9342, 0.3391, 0.7755], ["O", 0.4096, 0.8906, 0.3318], ["In", 0.6621, 0.4779, 0.8596], ["O", 0.6862, 0.0097, 0.3152], ["O", 0.4682, 0.8572, 0.6512], ["Si", 0.3266, 0.1632, 0.1722], ["O", 0.4617, 0.2114, 0.8964], ["O", 0.1031, 0.3792, 0.1342], ["O", 0.2657, 0.7491, 0.423], ["Si", 0.2217, 0.0504, 0.508], ["O", 0.1077, 0.0467, 0.8051], ["O", 0.0443, 0.5925, 0.0642], ["Si", 0.6754, 0.3151, 0.6203], ["O", 0.8306, 0.9999, 0.13], ["O", 0.3864, 0.6876, 0.9803]]}, "structure_after_r2scan": {"lattice_angstrom": [[11.96, 0.072, 0.114], [0.072, 11.848, -0.005], [0.114, -0.005, 11.705]], "sites_fractional": [["O", 0.12, 0.8374, 0.8075], ["In", 0.5293, 0.9824, 0.23], ["O", 0.5128, 0.609, 0.7971], ["O", 0.6562, 0.3124, 0.9033], ["Si", 0.2278, 0.4344, 0.8127], ["O", 0.1567, 0.962, 0.9876], ["Si", 0.7523, 0.9309, 0.2], ["O", 0.9147, 0.1284, 0.6759], ["Si", 0.529, 0.4623, 0.075], ["O", 0.6425, 0.1318, 0.0302], ["O", 0.3024, 0.9712, 0.8038], ["Si", 0.9115, 0.5758, 0.0282], ["O", 0.2937, 0.0333, 0.1333], ["Si", 0.8775, 0.2269, 0.7682], ["O", 0.858, 0.17, 0.8876], ["O", 0.7751, 0.2936, 0.7102], ["Si", 0.0401, 0.8015, 0.7035], ["Si", 0.6041, 0.1898, 0.9125], ["O", 0.6161, 0.2024, 0.5924], ["Si", 0.1275, 0.5194, 0.1335], ["O", 0.1624, 0.9863, 0.4052], ["O", 0.2914, 0.1654, 0.4796], ["O", 0.3221, 0.7276, 0.1981], ["O", 0.778, 0.5665, 0.7672], ["O", 0.4576, 0.5535, 0.1527], ["Si", 0.0262, 0.0511, 0.6772], ["O", 0.3251, 0.7371, 0.7741], ["O", 0.9578, 0.441, 0.3446], ["Si", 0.0467, 0.9505, 0.3423], ["O", 0.1092, 0.1039, 0.5829], ["O", 0.5899, 0.4076, 0.6869], ["Si", 0.0898, 0.4509, 0.3634], ["O", 0.1329, 0.5221, 0.4821], ["O", 0.3315, 0.5749, 0.5771], ["O", 0.6047, 0.2806, 0.352], ["O", 0.3271, 0.252, 0.0738], ["O", 0.7457, 0.4501, 0.3032], ["Si", 0.785, 0.742, 0.3675], ["Si", 0.3556, 0.6292, 0.1056], ["O", 0.2832, 0.3194, 0.8627], ["O", 0.1116, 0.1514, 0.1138], ["Si", 0.3666, 0.7689, 0.322], ["Si", 0.0399, 0.2671, 0.0967], ["O", 0.445, 0.4134, 0.9776], ["In", 0.4905, 0.5364, 0.6382], ["In", 0.791, 0.9874, 0.4607], ["Si", 0.6624, 0.3962, 0.3949], ["O", 0.8704, 0.633, 0.3698], ["O", 0.0142, 0.8205, 0.3705], ["O", 0.6681, 0.9897, 0.6029], ["O", 0.1975, 0.4251, 0.679], ["In", 0.6385, 0.8122, 0.6415], ["O", 0.3094, 0.3731, 0.496], ["O", 0.9425, 0.7178, 0.7427], ["Si", 0.5974, 0.092, 0.6714], ["In", 0.1069, 0.6981, 0.4297], ["O", 0.3918, 0.3295, 0.3171], ["O", 0.9073, 0.458, 0.9552], ["O", 0.0866, 0.9545, 0.207], ["O", 0.8139, 0.8238, 0.2625], ["In", 0.8111, 0.152, 0.0538], ["Si", 0.3815, 0.2956, 0.9537], ["O", 0.914, 0.2576, 0.1422], ["Si", 0.3872, 0.6446, 0.848], ["Si", 0.1723, 0.9558, 0.851], ["O", 0.5535, 0.3541, 0.1569], ["O", 0.3185, 0.5292, 0.8277], ["O", 0.8573, 0.6732, 0.9484], ["O", 0.251, 0.5452, 0.0886], ["O", 0.9407, 0.0262, 0.3883], ["O", 0.2867, 0.9664, 0.5845], ["O", 0.634, 0.5223, 0.0192], ["O", 0.9914, 0.9203, 0.6491], ["Si", 0.5045, 0.2821, 0.2607], ["Si", 0.3804, 0.9699, 0.6873], ["O", 0.2534, 0.1881, 0.2813], ["O", 0.4515, 0.6705, 0.3633], ["O", 0.5721, 0.6699, 0.5509], ["O", 0.11, 0.4691, 0.8721], ["O", 0.1258, 0.5539, 0.2736], ["Si", 0.1567, 0.0224, 0.1114], ["O", 0.7284, 0.3704, 0.5095], ["Si", 0.8595, 0.5195, 0.2887], ["In", 0.3036, 0.7579, 0.6048], ["O", 0.4649, 0.151, 0.217], ["Si", 0.0044, 0.3856, 0.8871], ["O", 0.0492, 0.2814, 0.9605], ["Si", 0.8237, 0.6863, 0.8098], ["O", 0.1519, 0.3344, 0.3728], ["O", 0.7689, 0.8117, 0.4879], ["O", 0.1224, 0.7405, 0.6063], ["O", 0.4632, 0.0741, 0.6766], ["Si", 0.2433, 0.4709, 0.5592], ["O", 0.6659, 0.6831, 0.3414], ["O", 0.5667, 0.4937, 0.4266], ["Si", 0.2806, 0.2764, 0.3911], ["O", 0.6395, 0.8935, 0.1354], ["O", 0.7338, 0.7853, 0.7792], ["O", 0.8593, 0.5566, 0.1565], ["O", 0.6369, 0.1086, 0.8002], ["Si", 0.5662, 0.632, 0.4156], ["O", 0.9679, 0.3301, 0.7689], ["O", 0.4196, 0.8917, 0.3222], ["In", 0.6621, 0.4762, 0.8538], ["O", 0.6918, 0.003, 0.314], ["O", 0.4572, 0.8588, 0.6493], ["Si", 0.3272, 0.1589, 0.1731], ["O", 0.4665, 0.1993, 0.9077], ["O", 0.0979, 0.3862, 0.1429], ["O", 0.2697, 0.7599, 0.4237], ["Si", 0.214, 0.0589, 0.5069], ["O", 0.0928, 0.0533, 0.7965], ["O", 0.0422, 0.5969, 0.062], ["Si", 0.6771, 0.3182, 0.6261], ["O", 0.842, 0.0012, 0.1309], ["O", 0.3879, 0.6806, 0.9817]]}, "run_times": ["r²SCAN and HSE06 on the channel's crystal in our DFT code (8 atoms): 118 s on 16 vCPUs (AMD EPYC).", "melt, quench and vibrations of the glass with PET-MAD, 6 runs (116 atoms): 4,463 to 4,695 s each on 4 vCPUs (AMD EPYC).", "r²SCAN relaxation of the glass in our DFT code, 6 runs (116 atoms): 132 to 743 s each on 16 vCPUs (AMD EPYC, Intel Xeon).", "levels of the glass in our DFT code, once with HSE06 and twice with dielectric-dependent PBE0, 6 runs (116 atoms): 223 to 407 s each on 16 vCPUs (AMD EPYC).", "melt and quench of the insulator on the channel with PET-MAD, 10 runs (274 atoms): 714 to 2,094 s each on 16 vCPUs (AMD EPYC, Intel Xeon).", "r²SCAN relaxation of the stack in our DFT code, 10 runs (274 atoms): 287 to 1,217 s each on 16 vCPUs (AMD EPYC, Intel Xeon)."]}